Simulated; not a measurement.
{"formula": "Mg5Pd4Al4", "space_group": "I4/m", "property": "Bader charges", "method": {"name": "r²SCAN, with Bader's analysis of the density", "program": "our DFT code", "known_error": "In our tests on over 100 crystals, our DFT code's and VASP's mean charges of an element differed by 0.01 e in the median, and by about 0.3 e at most, in perchlorates, where our DFT code's match a calculation with all the electrons."}, "notes": ["Sites are numbered by element in the order of the structure's list, and are given only where an element's atoms differ by 0.05 e or more.", "A Bader charge is not an oxidation state: in a salt it's usually smaller, and in an alloy it also counts how the atoms share the space.", "Our own script averages the atoms' charges, and gives any maximum of the density on a bond between two like atoms of a non-metal or metalloid to those atoms.", "Electrons between the atoms, as in an electride, count as an atom's unless the density has a maximum there."], "values": {"mean_charges_e": {"Mg": 1.53, "Pd": -3.09, "Al": 1.17}, "charges_of_unlike_sites_e": {"Mg1": 1.47, "Mg2": 1.55}, "mean_basin_volumes_Å3": {"Mg": 6.8, "Pd": 36.5, "Al": 11.0}}, "structure": {"cell": {"a": 10.678, "c": 3.927}, "sites": [["Mg", "2a", 0, 0, 0], ["Mg", "8h", 0.2978, 0.3625, 0], ["Pd", "8h", 0.0463, 0.2444, 0], ["Al", "8h", 0.1107, 0.5778, 0]], "relaxed_in": "r²SCAN", "starting_structure": "a calculated one from the Alexandria database"}, "ground_state": {"method": "r²SCAN", "program": "our DFT code", "energy_above_hull_meV_per_atom": 62, "magnetic_order": "none"}, "run_times": {"this_property": ["Our DFT code, r²SCAN single point with Bader charges (13 atoms, 384 k-points): 10 s on 16 vCPUs (AMD EPYC)."]}}